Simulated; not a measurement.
{"kind": "a ferroelectric domain wall's energy and its barrier to moving", "material": "ZrO₂", "phase": "the polar orthorhombic phase (Pca2₁), with its long axis a, its polar and spacer layers of oxygen stacked along b, and its polar axis c. Its non-polar parent is taken as the cubic fluorite", "condition": "a bulk crystal strained across its polar axis, by −3% along a and 0% along b, with c relaxed, as in a film", "wall": "180° wall on (100), with the tetragonal pattern reversed and the polar layers in register", "domains": "B is A under the operation (a,b,−c) about a cation's site of the cubic fluorite. The tetragonal pattern is the oxygen columns' alternating shift along a.", "route": "As the wall moves, the threefold oxygens pass through the cations' plane, into the next tetrahedron along c.", "method": "Plane-wave PAW DFT at 0 K, with no applied field and no zero-point energy, in our DFT code, whose builds are named with the runs below. The main method is r²SCAN+rVV10, on whose forces the structures were relaxed. The periodic cell has 120 sites and two walls, and is 51 Å long. Its first two vectors are the single domain's, and its third was free, under that domain's own stress, so that the energies are enthalpies. The two domains were joined at a plane and relaxed, from 1 start. The learned potential PET-MAD then relaxed 15 shaken or shifted copies of one wall, and DFT tried 2 of the other forms that it found. The step is a climbing elastic band of 7 images, on which one wall moves by 2.56 Å to its next like place, everywhere at once. PET-MAD relaxed 4 starting paths, and DFT 1 of them, with steps that the potential proposed. For those starts and steps, a rough term for long-range electric fields was added to the potential. All that was done again in r²SCAN and PBEsol, each from its own relaxed crystal. The values in LDA and HSE06 are single points on the main method's structures, stretched to each one's own lattice, which tend to agree better than separate relaxations would. Our DFT code's energies are on a 4×4×1 k-mesh through Γ, where the relaxations had it shifted, at a cutoff of 540 eV (510 in HSE06). Its search for lower electronic states was on for each of those points, which were closed shells, without spin. A real wall moves far more easily, by small nuclei and with the help of heat.", "numerical_checks": "In a few early wurtzites and PbTiO₃, VASP's wall energies and barriers on the same structures lay within 3% of these. In 19 walls a search three times as wide changed no energy by over 0.1%, and lowered no barrier by over 3.4 mJ/m² (7%). In short cells of 17 wurtzites and PbTiO₃ the RPA's wall energies lay 3 to 14% over r²SCAN's, and its barriers within 9%. In AgI, CuI and CuBr its energies were 25 to 290% higher, and its barriers up to 41%. In nine fluorites its energies lay within 3%, but for the Pbca wall's, which were about 10 mJ/m² (35 to 71%) lower, and its barriers were up to 54% higher. In longer cells GaN's values moved by under 1%, and the energy and barrier of PbTiO₃'s 90° wall by 1.5 and 11%.", "series": ["The 180° wall on (100), with the tetragonal pattern reversed and the polar layers in register, moving so that the threefold oxygens pass through the cations' plane, into the next tetrahedron along c, in bulk ZrO₂ that is strained across its polar axis, changing the strain along a"], "lab_check": "No measured wall energy, barrier or binding energy was found for HfO₂ or ZrO₂, so these values are unchecked. Of the first twelve 180° walls calculated in Hf₀.₅Zr₀.₅O₂, the main method's lowest is the one that is locally Pbca, which is the one that has been imaged (PMC8814215). That is a weak test, since earlier calculations agree. A preprint's line scans find more La at two of HfO₂'s walls than in the domains (arXiv:2603.15041), and our mark, set beforehand, was that La paired with a vacancy binds by over 0.05 eV at more than half of the walls. It does so at four of the six that were calculated, one of them by only 0.07 eV, and the other two give no binding, since the vacancy hops. That too is weak, as it tests only a sign, and our rule for telling a hop was settled after those runs.", "wall_energy_mJ_per_m2": {"r²SCAN+rVV10": 167.2, "r²SCAN": 188.2, "PBEsol": 168.7, "LDA": 171.1, "HSE06": 216.3}, "energy_of_the_higher_form_that_the_plain_join_relaxed_to_mJ_per_m2": {"r²SCAN+rVV10": 193.3, "LDA": 206.5, "HSE06": 233.9}, "barrier_to_one_step_mJ_per_m2": {"r²SCAN+rVV10": 34.4, "r²SCAN": 30.2, "PBEsol": 38.3, "LDA": 48.0, "HSE06": 33.6}, "agreement": "The methods agree on the sign of the wall's energy, and span 23% of the largest value. The methods agree on the sign of the barrier, and span 37% of the largest value.", "frame": "The wall lies in the xy plane, with the domain A above it and B below, and a step moves it upwards, so that B grows. From the non-polar parent, A's cations are shifted against its anions towards +x, and B's towards −x, and at a 90° wall both towards +z as well. A row is a line of atoms along x.", "in_r²SCAN+rVV10": {"single_domain": {"lattice_Å": {"a": 5.113, "b": 5.06, "c": 5.132}, "tensile_stress_GPa": {"a": -11.3, "b": -3.8, "c": 0.0}, "change_of_polarisation_as_the_wall_passes_by_Berry_phases_µC_per_cm2": 131.9}, "expansion_across_the_wall_pm": -6, "offset_of_A's_cation_lattice_from_B's_along_x_and_y_pm": [-15, -1], "rows_across_the_wall": {"columns": "element, height above the wall (Å), shift along x (Å) from the middle of its four cations in the cubic parent", "rows": ["O -7.7 0.585", "O -7.7 0.010", "O -5.1 0.597", "O -5.1 0.007", "O -2.6 0.651", "O -2.6 -0.013", "O 0.0 -1.283", "O 0.0 0.000", "O 2.6 -0.651", "O 2.6 0.013", "O 5.1 -0.598", "O 5.1 -0.007", "O 7.7 -0.585", "O 7.7 -0.010"]}, "bonds_and_charges": {"about": "An ion's neighbours are the counter-ions within 1.27 times the mean of its three shortest bonds.", "in_a_domain": {"Zr": {"ions_by_number_of_neighbours": {"7": 4}, "shortest_mean_longest_bond_Å": [2.032, 2.146, 2.237], "least_and_most_Bader_charge": [2.69, 2.69]}, "O": {"least_and_most_Bader_charge": [-1.35, -1.34]}}, "within_2.9_Å_of_the_wall": {"O": {"least_and_most_Bader_charge": [-1.35, -1.32]}, "Zr": {"ions_by_number_of_neighbours": {"7": 4}, "shortest_mean_longest_bond_Å": [2.019, 2.157, 2.347], "least_and_most_Bader_charge": [2.68, 2.68]}}, "the_same_at_the_top_of_the_step": {"O": {"least_and_most_Bader_charge": [-1.35, -1.32]}, "Zr": {"ions_by_number_of_neighbours": {"6": 1, "7": 3}, "shortest_mean_longest_bond_Å": [2.003, 2.147, 2.331], "least_and_most_Bader_charge": [2.67, 2.69]}}}, "step": {"wall's_area_in_the_cell_Å2": 26.0, "images'_energies_meV": [0, 15, 45, 56, 50, 56, 44, 14, 0], "share_of_the_step's_dipole_by_formal_charges": [0.0, 0.11, 0.22, 0.32, 0.5, 0.68, 0.78, 0.9, 1.0], "furthest_move": "O, by 0.77 Å", "order": "The cell's 2 moving rows go partly out of step.", "field_that_would_tilt_every_image_below_the_start_to_first_order_MV_per_cm": 3.7}}, "in_r²SCAN": {"lattice_Å": {"a": 5.127, "b": 5.072, "c": 5.144}, "tensile_stress_GPa": {"a": -11.0, "b": -3.6, "c": 0.0}, "change_of_polarisation_as_the_wall_passes_by_Berry_phases_µC_per_cm2": 133.6}, "in_PBEsol": {"lattice_Å": {"a": 5.099, "b": 5.05, "c": 5.122}, "tensile_stress_GPa": {"a": -10.9, "b": -3.7, "c": 0.0}, "change_of_polarisation_as_the_wall_passes_by_Berry_phases_µC_per_cm2": 132.2}, "band_edges": {"about": "On the k-mesh, with the potentials lined up in the middles of the domains.", "r²SCAN+rVV10": {"gap_of_a_single_domain_eV": 4.42, "gap_of_the_cell_with_walls_eV": 4.186, "shifts_of_its_valence_and_conduction_edges_eV": [0.12, -0.12]}, "HSE06": {"gap_of_a_single_domain_eV": 5.556, "gap_of_the_cell_with_walls_eV": 5.323, "shifts_of_its_valence_and_conduction_edges_eV": [0.11, -0.12]}}, "structure_in_r²SCAN+rVV10": {"about": "The atoms within 5.5 Å of the plane where the domains were joined, in Å.", "cell": [[5.132, 0.0, 0.0], [0.0, 5.06, 0.0], [-0.073, -0.083, 51.02]], "atoms": ["Zr 0.074 -0.079 -4.925", "Zr 2.636 2.628 -5.235", "O 1.364 3.596 -3.751", "O 3.933 3.604 -3.871", "O -0.604 0.888 -3.152", "O 1.950 0.894 -4.425", "Zr 0.083 2.630 -2.373", "Zr 2.641 -0.083 -2.679", "O 1.356 4.027 -1.223", "O 3.926 3.978 -1.316", "O -0.503 1.700 -0.533", "O 1.981 1.678 -1.898", "Zr 0.115 -0.095 0.158", "Zr 2.645 2.613 -0.135", "O 1.275 3.380 1.280", "O 3.841 3.744 1.280", "O 0.277 0.743 2.029", "O 2.274 0.744 0.532", "Zr -0.095 2.612 2.695", "Zr 2.435 -0.096 2.403", "O 1.193 4.025 3.784", "O 3.756 3.976 3.877", "O 0.568 1.676 4.458", "O 3.053 1.699 3.093", "Zr -0.092 -0.086 5.239", "Zr 2.467 2.626 4.933"]}, "run_times": ["r²SCAN+rVV10 relaxation of the unit cell in our DFT code, with starts or steps proposed by the learned potential PET-MAD, and its Berry phases, 2 runs (12 atoms): 42 to 50 s each on 8 vCPUs (AMD EPYC).", "r²SCAN+rVV10 relaxations and elastic bands of a clean wall in our DFT code, with starts or steps proposed by the learned potential PET-MAD and a rough term for long-range fields (120 atoms): 1,803 s on 16 vCPUs (AMD EPYC).", "r²SCAN+rVV10 single points in our DFT code, with a search for lower electronic states (120 atoms): 1,061 s on 16 vCPUs (Intel Xeon).", "LDA relaxation of the unit cell in our DFT code, with starts or steps proposed by the learned potential PET-MAD, and its Berry phases, 2 runs (12 atoms): 42 to 82 s each on 8 vCPUs (AMD EPYC, Intel Xeon).", "LDA single points in our DFT code, with a search for lower electronic states (120 atoms): 288 s on 16 vCPUs (Intel Xeon).", "HSE06 relaxation of the unit cell in our DFT code, with starts or steps proposed by the learned potential PET-MAD, 2 runs (12 atoms): 51 to 132 s each on 8 vCPUs (AMD EPYC, Intel Xeon).", "HSE06 single points in our DFT code, with a search for lower electronic states (120 atoms): 110 s on one H100.", "r²SCAN relaxation of the unit cell in our DFT code, with starts or steps proposed by the learned potential PET-MAD, and its Berry phases, 2 runs (12 atoms): 49 s each on 8 vCPUs (AMD EPYC).", "r²SCAN relaxations and elastic bands of a clean wall in our DFT code, with starts or steps proposed by the learned potential PET-MAD and a rough term for long-range fields (120 atoms): 2,494 s on 16 vCPUs (Intel Xeon).", "r²SCAN single points in our DFT code, with a search for lower electronic states (120 atoms): 2,032 s on 16 vCPUs (Intel Xeon).", "PBEsol relaxation of the unit cell in our DFT code, with starts or steps proposed by the learned potential PET-MAD, and its Berry phases, 2 runs (12 atoms): 49 to 51 s each on 8 vCPUs (AMD EPYC).", "PBEsol relaxations and elastic bands of a clean wall in our DFT code, with starts or steps proposed by the learned potential PET-MAD and a rough term for long-range fields (120 atoms): 2,895 s on 16 vCPUs (Intel Xeon).", "PBEsol single points in our DFT code, with a search for lower electronic states (120 atoms): 179 s on 16 vCPUs (Intel Xeon)."]}